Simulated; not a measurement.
{"formula": "K3Na3ZnF8", "space_group": "R-3m", "property": "spin–orbit splittings at the band edges", "method": {"name": "r²SCAN with spin–orbit coupling", "program": "dft", "known_error": "In our tests on 11 semiconductors with no atom heavier than tellurium, r²SCAN's split-off energies were typically 5% under the measured ones (in Carrier and Wei, arXiv:cond-mat/0403409), while its gaps are usually too narrow, and its spin splittings have had only one test against measurement (Sakano et al., arXiv:1205.3005)."}, "notes": ["The bands, and so the gap, were made self-consistent with spin–orbit coupling, with no atom moved.", "The crystal has an inversion, which with time reversal keeps every level twofold, so no band's spins are split.", "Coordinates of k are in the reciprocal axes of the conventional cell.", "The remaining notes are on the crystal's structure and ground state.", "The gap of a halide in r²SCAN is typically 25 to 35% too narrow, by our tests."], "values": {"r²SCAN_gap_without_the_coupling_eV": 5.58, "r²SCAN_gap_with_the_coupling_eV": 5.57, "valence_top_at": "zone-boundary point k = (0, 0.5, 1)", "conduction_bottom_at": "Γ", "valence_spin_splitting_meV": 0, "valence_spin_splitting_coefficient_α_eV_Å": 0, "conduction_spin_splitting_meV": 0, "conduction_spin_splitting_coefficient_α_eV_Å": 0}, "structure": {"cell": {"a": 6.723, "c": 17.888}, "sites": [["K", "9d", 0.5, 0, 0.5], ["Na", "9e", 0.5, 0, 0], ["Zn", "3a", 0, 0, 0], ["F", "6c", 0, 0, 0.2626], ["F", "18h", 0.1474, 0.8526, 0.0636]], "relaxed_in": "r²SCAN", "starting_structure": "a calculated one from the Alexandria database"}, "ground_state": {"method": "r²SCAN", "program": "dft", "energy_above_hull_meV_per_atom": 48, "magnetic_order": "none"}, "notes_on_the_results": {"notes": ["Without the coupling, neither edge is a threefold level that lies clear of the other bands, so no split-off energy is given."]}, "run_times": {"this_property": ["r²SCAN+SOC single point with band energies (15 atoms, 50 k-points, with a search for the band edges over many further k-points): 12 s on 16 vCPUs (Intel Xeon)."]}}